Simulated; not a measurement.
{"series": "direct exchange between the top two layers, as the cover changes (dopant: C; crystal: Si; face: (001)-2×1; strain: strained by +1.5% in its plane)", "what_changes": "the cover", "about": "These values are gathered from the members' own records, and the series may have further members that aren't given here. A pair of members is compared in the methods that have both. The methods disagree on it if two put it in opposite orders, each by more than any stated margin, and it's otherwise too close to tell if one is within that margin. Signs are counted likewise. A percentage is null where the mean size is within the margin. Agreement between methods doesn't show that they're right.", "quantities": [{"quantity": "the barrier from the lowest earlier minimum on the surface to the saddle, in eV", "methods_and_checks": [{"for": ["Cl", "none"], "about": "Plane-wave PAW DFT on slabs in the DFT code, with no zero-point terms. A learned potential proposed the structures, r²SCAN+rVV10 converged them, and any other method is a single point on those. This sort of step hasn't been checked against measurements. Where 17 of our saddles' energies from the gas were set against experiments, mostly for small molecules on silicon and metals, r²SCAN+rVV10 was off by 0.38 eV on average (70% of their mean size), and too low in 16. On the same structures the error was 0.30 eV (55%) in rev-vdW-DF2, 0.28 eV (51%) in RPBE. RPBE has no dispersion term, so can put a state that dispersion binds, as it does a large adsorbed molecule, far too high. The methods' agreement is therefore also counted without it."}, {"for": ["H"], "about": "Plane-wave PAW DFT on slabs in the DFT code, with no zero-point terms. A learned potential proposed the structures, r²SCAN+rVV10 converged them, and any other method is a single point on those. This sort of step hasn't been checked against measurements. Where 17 of our saddles' energies from the gas were set against experiments, mostly for small molecules on silicon and metals, r²SCAN+rVV10 was off by 0.38 eV on average (70% of their mean size), and too low in 16. On the same structures the error was 0.30 eV (55%) in rev-vdW-DF2, 0.28 eV (51%) in RPBE. RPBE has no dispersion term, so can put a state that dispersion binds, as it does a large adsorbed molecule, far too high. The methods' agreement is therefore also counted without it. A value “on a cluster” is a hybrid's on the slab, corrected to the named method on a cluster that is cut from it, and so isn't independent of that hybrid's."}], "members": [{"member": "Cl", "r²SCAN+rVV10": 2.74, "HSE06-D3(BJ)": 2.84, "rev-vdW-DF2": 2.73, "RPBE": 2.88}, {"member": "H", "r²SCAN+rVV10": 2.94, "HSE06-D3(BJ)": 3.01, "rev-vdW-DF2": 2.95, "RPBE": 2.99}, {"member": "none", "note": "Its own record lists a doubt.", "r²SCAN+rVV10": 1.52, "HSE06-D3(BJ)": 1.68, "rev-vdW-DF2": 1.54, "RPBE": 1.63}], "agreement": {"margin": 0.03, "all methods but RPBE": {"on_each_member's_sign": {"agree": 3, "disagree": 0}, "on_each_pair's_order": {"agree": 3, "disagree": 0}}, "all methods": {"on_each_member's_sign": {"agree": 3, "disagree": 0}, "on_each_pair's_order": {"agree": 3, "disagree": 0}}, "HSE06-D3(BJ) against r²SCAN+rVV10": {"on_each_member's_sign": {"agree": 3, "disagree": 0}, "on_each_pair's_order": {"agree": 3, "disagree": 0}, "mean_difference": 0.11, "mean_absolute_difference_as_percent_of_the_mean_size": 4.6, "mean_absolute_difference_in_changes_between_members_as_percent_of_their_mean_size": 6.3}, "rev-vdW-DF2 against r²SCAN+rVV10": {"on_each_member's_sign": {"agree": 3, "disagree": 0}, "on_each_pair's_order": {"agree": 3, "disagree": 0}, "mean_difference": 0.00667, "mean_absolute_difference_as_percent_of_the_mean_size": 0.6, "mean_absolute_difference_in_changes_between_members_as_percent_of_their_mean_size": 2.1}, "RPBE against r²SCAN+rVV10": {"on_each_member's_sign": {"agree": 3, "disagree": 0}, "on_each_pair's_order": {"agree": 3, "disagree": 0}, "mean_difference": 0.1, "mean_absolute_difference_as_percent_of_the_mean_size": 4.2, "mean_absolute_difference_in_changes_between_members_as_percent_of_their_mean_size": 6.3}}}, {"quantity": "the largest rise on the whole way from the reactants to the products, any desorption included, in eV", "methods_and_checks": [{"for": ["Cl", "none"], "about": "Plane-wave PAW DFT on slabs in the DFT code, with no zero-point terms. A learned potential proposed the structures, r²SCAN+rVV10 converged them, and any other method is a single point on those. This sort of step hasn't been checked against measurements. Where 17 of our saddles' energies from the gas were set against experiments, mostly for small molecules on silicon and metals, r²SCAN+rVV10 was off by 0.38 eV on average (70% of their mean size), and too low in 16. On the same structures the error was 0.30 eV (55%) in rev-vdW-DF2, 0.28 eV (51%) in RPBE. RPBE has no dispersion term, so can put a state that dispersion binds, as it does a large adsorbed molecule, far too high. The methods' agreement is therefore also counted without it."}, {"for": ["H"], "about": "Plane-wave PAW DFT on slabs in the DFT code, with no zero-point terms. A learned potential proposed the structures, r²SCAN+rVV10 converged them, and any other method is a single point on those. This sort of step hasn't been checked against measurements. Where 17 of our saddles' energies from the gas were set against experiments, mostly for small molecules on silicon and metals, r²SCAN+rVV10 was off by 0.38 eV on average (70% of their mean size), and too low in 16. On the same structures the error was 0.30 eV (55%) in rev-vdW-DF2, 0.28 eV (51%) in RPBE. RPBE has no dispersion term, so can put a state that dispersion binds, as it does a large adsorbed molecule, far too high. The methods' agreement is therefore also counted without it. A value “on a cluster” is a hybrid's on the slab, corrected to the named method on a cluster that is cut from it, and so isn't independent of that hybrid's."}], "members": [{"member": "Cl", "r²SCAN+rVV10": 2.74, "HSE06-D3(BJ)": 2.84, "rev-vdW-DF2": 2.73, "RPBE": 2.88}, {"member": "H", "r²SCAN+rVV10": 2.94, "HSE06-D3(BJ)": 3.01, "rev-vdW-DF2": 2.95, "RPBE": 2.99}, {"member": "none", "note": "Its own record lists a doubt.", "r²SCAN+rVV10": 1.52, "HSE06-D3(BJ)": 1.68, "rev-vdW-DF2": 1.54, "RPBE": 1.63}], "agreement": {"margin": 0.03, "all methods but RPBE": {"on_each_member's_sign": {"agree": 3, "disagree": 0}, "on_each_pair's_order": {"agree": 3, "disagree": 0}}, "all methods": {"on_each_member's_sign": {"agree": 3, "disagree": 0}, "on_each_pair's_order": {"agree": 3, "disagree": 0}}, "HSE06-D3(BJ) against r²SCAN+rVV10": {"on_each_member's_sign": {"agree": 3, "disagree": 0}, "on_each_pair's_order": {"agree": 3, "disagree": 0}, "mean_difference": 0.11, "mean_absolute_difference_as_percent_of_the_mean_size": 4.6, "mean_absolute_difference_in_changes_between_members_as_percent_of_their_mean_size": 6.3}, "rev-vdW-DF2 against r²SCAN+rVV10": {"on_each_member's_sign": {"agree": 3, "disagree": 0}, "on_each_pair's_order": {"agree": 3, "disagree": 0}, "mean_difference": 0.00667, "mean_absolute_difference_as_percent_of_the_mean_size": 0.6, "mean_absolute_difference_in_changes_between_members_as_percent_of_their_mean_size": 2.1}, "RPBE against r²SCAN+rVV10": {"on_each_member's_sign": {"agree": 3, "disagree": 0}, "on_each_pair's_order": {"agree": 3, "disagree": 0}, "mean_difference": 0.1, "mean_absolute_difference_as_percent_of_the_mean_size": 4.2, "mean_absolute_difference_in_changes_between_members_as_percent_of_their_mean_size": 6.3}}}, {"quantity": "the reaction energy, in eV", "methods_and_checks": [{"for": ["Cl", "none"], "about": "Plane-wave PAW DFT on slabs in the DFT code, with no zero-point terms. A learned potential proposed the structures, r²SCAN+rVV10 converged them, and any other method is a single point on those. This sort of step hasn't been checked against measurements. Where 17 of our saddles' energies from the gas were set against experiments, mostly for small molecules on silicon and metals, r²SCAN+rVV10 was off by 0.38 eV on average (70% of their mean size), and too low in 16. On the same structures the error was 0.30 eV (55%) in rev-vdW-DF2, 0.28 eV (51%) in RPBE. RPBE has no dispersion term, so can put a state that dispersion binds, as it does a large adsorbed molecule, far too high. The methods' agreement is therefore also counted without it."}, {"for": ["H"], "about": "Plane-wave PAW DFT on slabs in the DFT code, with no zero-point terms. A learned potential proposed the structures, r²SCAN+rVV10 converged them, and any other method is a single point on those. This sort of step hasn't been checked against measurements. Where 17 of our saddles' energies from the gas were set against experiments, mostly for small molecules on silicon and metals, r²SCAN+rVV10 was off by 0.38 eV on average (70% of their mean size), and too low in 16. On the same structures the error was 0.30 eV (55%) in rev-vdW-DF2, 0.28 eV (51%) in RPBE. RPBE has no dispersion term, so can put a state that dispersion binds, as it does a large adsorbed molecule, far too high. The methods' agreement is therefore also counted without it. A value “on a cluster” is a hybrid's on the slab, corrected to the named method on a cluster that is cut from it, and so isn't independent of that hybrid's."}], "members": [{"member": "Cl", "r²SCAN+rVV10": 1.26, "HSE06-D3(BJ)": 1.23, "rev-vdW-DF2": 1.16, "RPBE": 1.14}, {"member": "H", "r²SCAN+rVV10": -0.57, "HSE06-D3(BJ)": -0.61, "rev-vdW-DF2": -0.49, "RPBE": -0.57, "ωB97M-V on a cluster": -0.49}, {"member": "none", "note": "Its own record lists a doubt.", "r²SCAN+rVV10": -0.56, "HSE06-D3(BJ)": -0.56, "rev-vdW-DF2": -0.44, "RPBE": -0.45}], "agreement": {"margin": 0.03, "all methods but RPBE and ωB97M-V on a cluster": {"on_each_member's_sign": {"agree": 3, "disagree": 0}, "on_each_pair's_order": {"agree": 2, "disagree": 0, "too_close_to_tell": 1}}, "all methods": {"on_each_member's_sign": {"agree": 3, "disagree": 0}, "on_each_pair's_order": {"agree": 2, "disagree": 0, "too_close_to_tell": 1}}, "HSE06-D3(BJ) against r²SCAN+rVV10": {"on_each_member's_sign": {"agree": 3, "disagree": 0}, "on_each_pair's_order": {"agree": 2, "disagree": 0, "too_close_to_tell": 1}, "mean_difference": -0.0233, "mean_absolute_difference_as_percent_of_the_mean_size": 2.9, "mean_absolute_difference_in_changes_between_members_as_percent_of_their_mean_size": 2.2}, "rev-vdW-DF2 against r²SCAN+rVV10": {"on_each_member's_sign": {"agree": 3, "disagree": 0}, "on_each_pair's_order": {"agree": 2, "disagree": 0, "too_close_to_tell": 1}, "mean_difference": 0.0333, "mean_absolute_difference_as_percent_of_the_mean_size": 12.6, "mean_absolute_difference_in_changes_between_members_as_percent_of_their_mean_size": 12.0}, "RPBE against r²SCAN+rVV10": {"on_each_member's_sign": {"agree": 3, "disagree": 0}, "on_each_pair's_order": {"agree": 2, "disagree": 0, "too_close_to_tell": 1}, "mean_difference": -0.00333, "mean_absolute_difference_as_percent_of_the_mean_size": 9.6, "mean_absolute_difference_in_changes_between_members_as_percent_of_their_mean_size": 12.6}}}]}